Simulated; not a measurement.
{"formula": "IrSBr", "space_group": "Pmmn", "property": "one free layer's structure and bands, and the energy to peel it off the crystal", "method": {"name": "r²SCAN+rVV10, with HSE06 for the gap that is marked so", "program": "dft", "known_error": "In our tests its exfoliation energies lay within the wide scatter of measurements for three crystals and 35% under the one measurement for a fourth, the gaps of 11 monolayers were on average a fifth narrower than tunnelling spectra give on a substrate (which itself narrows them), and the ionisation energies of three dichalcogenides were within 0.15 eV of the usual values on a substrate, so that with the narrow gaps their affinities came out 0.4 to 0.6 eV too large, while wide-gap BN's ionisation energy was 1.5 eV too small. Those tests were all without HSE06."}, "notes": ["X lies along the layer's a, and Y along its b.", "The layer's other figures leave out spin–orbit coupling.", "The shortest contact between the crystal's layers is Br–Br.", "The layer was relaxed with about 14 Å of vacuum between its images, keeping its symmetry, and wasn't tested for distortions or unstable vibrations. Its cell is converged to about 0.3% by its stress, with any steps made between relaxations in fixed cells.", "The space group and the ground state are the bulk crystal's, as are the sizes of the errors in the later notes, though their warnings about the method hold for the layer too.", "The remaining notes are on the crystal's structure and ground state.", "The ground state's two gaps alone don't show whether spin–orbit coupling has inverted the bands."], "caution": "Some of these results are doubtful; see the notes after them.", "values": {"exfoliation_energy_meV_per_Å2": 17.3, "exfoliation_energy_meV_per_atom": 48, "layer_band_gap_eV": 0.51, "layer_gap_is_direct": null, "layer_least_direct_gap_eV": 0.56, "layer_least_direct_gap_at": "Γ", "layer_band_gap_hse06_eV": 1.33, "layer_band_gap_with_spin_orbit_eV": 0.6, "layer_ionisation_energy_eV": 5.54, "layer_electron_affinity_eV": 5.04, "layer_magnetic_order": "none", "layer_thickness_between_outermost_nuclei_Å": 5.68, "layer_strain_when_freed_percent": {"least": -0.5, "greatest": -0.1}, "layer_spacing_in_the_crystal_Å": 7.97, "shortest_contact_between_layers_Å": 3.74}, "structure": {"free_layer": {"layer_group_in_its_standard_setting": "pmmn", "cell": {"a": 3.569, "b": 4.599, "gamma": 90.0}, "columns": ["element", "x", "y", "height_Å"], "atoms": [["Ir", 0.75, 0.75, -1.018], ["Ir", 0.25, 0.25, 1.018], ["S", 0.75, 0.25, -0.48], ["S", 0.25, 0.75, 0.48], ["Br", 0.25, 0.75, -2.839], ["Br", 0.75, 0.25, 2.839]], "relaxed_in": "r²SCAN+rVV10"}, "bulk_crystal": {"origin_choice": 2, "cell": {"a": 3.589, "b": 4.602, "c": 7.973}, "sites": [["Ir", "2a", 0.25, 0.25, 0.1273], ["S", "2b", 0.25, 0.75, 0.0603], ["Br", "2b", 0.25, 0.75, 0.6467]], "relaxed_in": "r²SCAN+rVV10", "starting_structure": "a calculated one, made by putting other elements into a structure from the Materials Project or the Crystallography Open Database and relaxing it with the learned potential PET-OMat"}}, "ground_state": {"method": "r²SCAN+rVV10", "program": "dft", "energy_above_hull_meV_per_atom": 25, "magnetic_order": "none"}, "notes_on_the_results": {"notes": ["The layer's gap comes out indirect, with its valence top at Γ and its conduction bottom at a point 0.7 of the way from Γ to X, but by under 0.1 eV, too little for the method to settle.", "In HSE06, by the DFT code, at the same positions and without spin–orbit coupling, the layer's gap is 1.33 eV, direct or nearly so. The crystal's gap in HSE06 is 1.12 eV.", "In the DFT code's r²SCAN+rVV10, the layer's gap is 0.60 eV with spin–orbit coupling and 0.51 eV without.", "The remaining notes are on the crystal's structure and ground state.", "In r²SCAN+rVV10, a gap as narrow as this crystal's is often half the real one, or less."]}, "run_times": {"this_property": ["r²SCAN+rVV10 single point, 6 runs (6 atoms): from 8 s (40 k-points, cell with vacuum) to 18 s (315 k-points) on 4 vCPUs (Intel Xeon), summing to 81 s.", "r²SCAN+rVV10 relaxation in a fixed cell, 4 runs (6 atoms, 63 k-points, cell with vacuum): from 24 s (5 steps) to 29 s (6 steps) on 4 vCPUs (Intel Xeon), summing to 1.8 min.", "r²SCAN+rVV10 single point with band energies, 2 runs (6 atoms, 63 k-points, bands at 99 k-points, cell with vacuum): 15 to 17 s each on 16 vCPUs (Intel Xeon).", "r²SCAN+rVV10 single point with band energies, 2 runs (6 atoms, 63 k-points, bands at 11 k-points, cell with vacuum): 11 to 18 s each on 4 vCPUs (Intel Xeon).", "HSE06 single point with band energies, 2 runs (6 atoms): 16 s (120 k-points, bands at 1 k-point) and 23 s (50 k-points, bands at 2 k-points) on 16 vCPUs (Intel Xeon).", "r²SCAN+rVV10+SOC single point with band energies (6 atoms, 40 k-points, bands at 14 k-points, cell with vacuum): 14 s on 16 vCPUs (Intel Xeon).", "Together these used 37 vCPU-minutes."]}}